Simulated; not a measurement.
{"formula": "NiMn3Cl8", "space_group": "C222", "property": "effective masses", "method": {"name": "r²SCAN+U without spin–orbit coupling or phonons, as the bare bands' conductivity masses, averaged over each edge's carriers at 300 K", "program": "The DFT code and BoltzTraP2 26.3.1"}, "notes": ["A carrier's mass is the harmonic mean over directions.", "The distance to the next band is the least at one k-point, among the states within 0.1 eV of the edge.", "The moments are held in their order, which a real crystal may have lost at 300 K. Another order, even of nearly the same energy, can halve or double a heavy mass.", "Values are capped at 50 mₑ. A heavier mass is only rough, and the interpolation's noise can make it far too light.", "These masses can depend strongly on the U, and with the same U two codes differed by a quarter in one of our tests. Real carriers in such a crystal may hop as small polarons, which are left out.", "The remaining notes are on the crystal's structure and ground state.", "In our tests on five chlorides and bromides, the gap in r²SCAN with a U was up to 1.5 eV too narrow.", "r²SCAN+U can choose the wrong magnetic order, or give one to a crystal that really has none."], "caution": "Some of these results are doubtful; see the notes after them.", "values": {"electron_mass_mₑ": 6.1, "electron_masses_by_direction_mₑ": {"along c": 3.4, "along a": 5.1, "along b": "over 50"}, "electron_density_of_states_mass_mₑ": 5.6, "effective_density_of_conduction_states_at_300_K_per_cm3": 3.3e+20, "distance_to_the_next_conduction_band_of_its_spin_eV": 0.05, "hole_mass_mₑ": 4.0, "hole_masses_by_direction_mₑ": {"along c": 1.9, "along a": 5.8, "along b": 22}, "hole_density_of_states_mass_mₑ": 5.8, "effective_density_of_valence_states_at_300_K_per_cm3": 3.5e+20, "distance_to_the_next_valence_band_of_its_spin_eV": 0.0}, "structure": {"cell": {"a": 7.223, "b": 10.57, "c": 7.243}, "sites": [["Ni", "2a", 0, 0, 0], ["Mn", "2d", 0, 0, 0.5], ["Mn", "4k", 0.25, 0.25, 0.2473], ["Cl", "4g", 0, 0.2272, 0], ["Cl", "4h", 0, 0.2388, 0.5], ["Cl", "8l", 0.2381, 0.0118, 0.2399]], "relaxed_in": "r²SCAN+U (U = 2.4 eV on Ni and 1.7 eV on Mn)", "starting_structure": "a calculated one from the Alexandria database"}, "ground_state": {"method": "r²SCAN+U", "program": "dft", "energy_above_hull_meV_per_atom": 29, "magnetic_order": "antiferromagnetic", "kind_of_order_is_decided_in_this_method": false}, "notes_on_the_results": {"notes": ["Electrons: 3.41 mₑ along c, 5.09 along a and 1100 along b, with a harmonic mean of 6.11. Their density-of-states mass, with all bands and valleys, is 5.62 mₑ. At the edge's own wavevector, the next band of its spin lies 0.21 eV higher. Among the states within 0.1 eV of the edge, that vertical distance falls to about 0.05 eV.", "The magnetic cell is twice as large as the crystal's primitive cell. That folds the bands, so the next band can be the same one, brought from another wavevector.", "The remaining notes are on the crystal's structure and ground state.", "The magnetic order is undecided, since the lowest states are too close to rank with confidence."], "on_the_method": {"known_error": "We have no test on magnets or on bands as narrow as its electrons' and holes', whose masses depend strongly on the functional and the U, and whose real carriers often hop as small polarons."}}, "run_times": {"this_property": ["r²SCAN+U single point with band energies, 8 runs (24 atoms, 72 k-points, spin-polarised): from 40 s (bands at 1 k-point) to 6.5 min (bands at 160 k-points) on 16 vCPUs (Intel Xeon), summing to 30 min.", "BoltzTraP2, band interpolation and Boltzmann transport (24 atoms, 14 bands, 487 irreducible k-points): 5 s on 4 vCPUs (AMD EPYC).", "Together these used 8.0 vCPU-hours."]}}